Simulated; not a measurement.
{"formula": "LaInGe", "space_group": "P3m1", "property": "electric field gradients and quadrupole couplings", "method": {"name": "r²SCAN", "program": "dft", "known_error": "In our tests on 74 crystals, 83 quadrupole couplings of various elements lay typically 10% from the measured ones, and within 25% four times in five, though small ones can be far off."}, "notes": ["The gradients are for atoms at rest. Vzz is the tensor's principal value of largest size. A coupling is the size of eQVzz/h, for the isotope's tabulated quadrupole moment Q (Stone, IAEA, INDC(NDS)-0833, 2021).", "Spin–orbit coupling is left out, which can move the gradients at and beside In. In our tests it moved some heavy elements' by next to nothing, and Bi's in Bi₂Se₃ by over half."], "caution": "Some of these results are doubtful; see the notes after them.", "values": {"sites": {"La": {"Vzz_1e21_V_per_m2": 6.37, "asymmetry": 0.0, "isotope": "139La", "quadrupole_coupling_size_MHz": 31.7, "highest_NQR_line_MHz": 6.8}, "In": {"Vzz_1e21_V_per_m2": -7.24, "asymmetry": 0.0, "Vzz_axis": "along c", "isotope": "115In", "quadrupole_coupling_size_MHz": 135, "highest_NQR_line_MHz": 22.5}, "Ge": {"Vzz_1e21_V_per_m2": 0.99, "asymmetry": 0.0, "isotope": "73Ge", "quadrupole_coupling_size_MHz": 4.68, "highest_NQR_line_MHz": 0.781}}}, "structure": {"cell": {"a": 4.43, "c": 4.815}, "sites": [["La", "1a", 0, 0, 0], ["In", "1b", "1/3", "2/3", 0.4332], ["Ge", "1c", "2/3", "1/3", 0.6355]], "relaxed_in": "r²SCAN", "starting_structure": "a calculated one from the Alexandria database"}, "ground_state": {"method": "r²SCAN", "program": "dft", "energy_above_hull_meV_per_atom": 19, "magnetic_order": "none"}, "notes_on_the_results": {"notes": ["By Löwdin's projections, In's p orbital along the axis of Vzz holds 0.82 electrons, and the two across it 0.65 each on average. These counts move charge from anions to cations, so they compare only between sites with like neighbours, and to about 0.03 electron. In our tests an imbalance of under 0.2 electron followed the gradient poorly.", "At La and Ge, a coarser mesh of k-points may change the gradient by up to a quarter, or by 0.04 × 10²¹ V/m² where it is small."]}, "run_times": {"this_property": ["r²SCAN single point with electric field gradients (3 atoms, 13,122 k-points): 26 s on 16 vCPUs (Intel Xeon).", "r²SCAN single point with electric field gradients (3 atoms, 6,171 k-points): 60 s on 4 vCPUs (Intel Xeon).", "r²SCAN single point (3 atoms, 3,150 k-points): 30 s on 4 vCPUs (AMD EPYC).", "Together these used 13 vCPU-minutes."]}}